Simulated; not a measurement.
{"formula": "Ni5Pt", "space_group": "Cmmm", "property": "relaxed structure and formation energy", "method": {"name": "r²SCAN", "program": "dft", "known_error": "On magnetic metals in our tests, it missed measured formation enthalpies by 0.08 eV per atom and volumes by 2% on average."}, "notes": ["A learned potential took the relaxation's first steps, and DFT finished it. No distortion of lower symmetry was looked for, except any that an order of spins or orbitals brings, so the crystal may be unstable against one.", "The values with spin–orbit coupling rest on a further run, with no atom moved and the spins started along c. All the others leave it out.", "The hull is built from a list of measured and predicted phases of these elements, in the same method. Most of those were relaxed by a learned potential and then loosely by DFT, which in a few left the potential's cell as it was.", "In our tests the cohesive energies of 22 transition metals missed by 0.4 eV per atom on average, and a compound carries its elements' errors in proportion.", "The states at the Fermi level are averaged over about 0.1 eV.", "A label such as Ni1 counts that element's sites, in the structure's order.", "The formation energy is relative to ferromagnetic fcc Ni and fcc Pt.", "Our list of phases has no other structure of this formula, so none was compared.", "r²SCAN can give a metal moments that are too large, or that the real one lacks, and can choose the wrong order."], "values": {"formation_energy_eV_per_atom": -0.052, "energy_above_hull_meV_per_atom": 8, "cohesive_energy_eV_per_atom": 4.88, "band_gap_eV": 0.0, "states_at_fermi_level_per_eV_per_atom": 1.22, "unenhanced_sommerfeld_coefficient_mJ_per_K2_per_mol_of_atoms": 2.88, "density_g_per_cm3": 11.82, "volume_Å3_per_atom": 11.43, "magnetic_order": "ferromagnetic", "kind_of_order_is_decided_in_this_method": true, "net_moment_μB_per_formula_unit": 4.25, "formation_energy_with_spin_orbit_eV_per_atom": -0.05, "band_gap_with_spin_orbit_eV": 0.0, "states_at_fermi_level_with_spin_orbit_per_eV_per_atom": 1.25, "dimensions_of_bonding": 3, "is_polar": false, "nearest_neighbours_Å": {"Ni–Ni": 2.46, "Ni–Pt": 2.54}, "neighbours": {"Ni1": "4 Pt at 2.54 Å and 8 Ni at 2.56 Å [cuboctahedron]", "Ni2": "10 Ni (4 at 2.46, 4 at 2.54 and 2 at 2.56 Å) and 2 Pt at 2.56 Å [cuboctahedron]", "Ni3": "10 Ni (4 at 2.46, 4 at 2.54 and 2 at 2.56 Å) and 2 Pt at 2.56 Å [cuboctahedron]", "Pt": "12 Ni (4 at 2.54 and 8 at 2.56 Å) [cuboctahedron]"}, "shortest_distances_of_other_pairs_Å": {"Pt–Pt": 3.59}, "lowest_mixture_of_other_formulas": [{"formula": "Ni3Pt", "space_group": "Pm-3m", "share_of_atoms": 0.667, "formation_energy_eV_per_atom": -0.09, "structure_is_from": "the Materials Project"}, {"formula": "Ni", "share_of_atoms": 0.333}], "energy_above_that_mixture_meV_per_atom": 8}, "structure": {"cell": {"a": 3.586, "b": 10.673, "c": 3.585}, "sites": [["Ni", "2a", 0, 0, 0], ["Ni", "4i", 0, 0.3286, 0], ["Ni", "4j", 0, 0.1712, 0.5], ["Pt", "2c", 0.5, 0, 0.5]], "relaxed_in": "r²SCAN", "before_relaxation": {"source": "a calculated one from the Alexandria database", "space_group": "Cmmm", "cell": {"a": 3.619, "b": 10.811, "c": 3.61}, "sites": [["Ni", "2a", 0, 0, 0], ["Ni", "4i", 0, 0.3289, 0], ["Ni", "4j", 0, 0.171, 0.5], ["Pt", "2c", 0.5, 0, 0.5]]}}, "notes_on_the_results": {"notes": ["The relaxed crystal is itself among the listed phases, one from Alexandria."]}, "run_times": {"relaxation_and_ground_state": ["The learned potential PET-OMat, first guess at the structure, which DFT may not use (6 atoms): 10 s on 4 vCPUs (AMD EPYC).", "r²SCAN single point, 16 runs (6 atoms): from 9 s (648 k-points, light settings) to 5.2 min (648 k-points, spin-polarised, light settings) on 4 vCPUs, summing to 25 min.", "r²SCAN single point, 24 runs (12 atoms, spin-polarised): from 13 s (324 k-points, light settings) to 4.3 min (336 k-points, light settings) on 16 vCPUs, summing to 28 min.", "r²SCAN relaxation, 5 runs (spin-polarised): from 50 s (6 atoms, 576 k-points, 5 steps) to 3.8 min (12 atoms, 700 k-points, 4 steps) on 16 vCPUs (AMD EPYC), summing to 11 min.", "r²SCAN single point with band energies (6 atoms, 1,344 k-points, bands at 485 k-points, spin-polarised): 42 s on 16 vCPUs (AMD EPYC).", "r²SCAN single point with density of states (6 atoms, 256 k-points, 2,048-point k-mesh for the density of states, spin-polarised): 19 s on 16 vCPUs (AMD EPYC).", "r²SCAN+SOC single point with density of states (6 atoms, 256 k-points, 2,048-point k-mesh for the density of states): 69 s on 16 vCPUs (AMD EPYC).", "Together these used 13 vCPU-hours."]}}